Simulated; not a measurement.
{"formula": "Ag3Sn2Ge3P6", "space_group": "I-43m", "property": "self-trapping of a carrier as a small polaron", "of": {"carrier": "electron"}, "method": {"name": "r²SCAN supercell at one k-point, searched from several distortions in PBEsol, with the carrier's self-interaction avoided by taking its energy from an orbital of the distorted, neutral cell and its forces from a run with a twentieth of it", "program": "VASP 6.6.1, with our DFT code for the permittivities", "known_error": "In 34 cases in oxides and halides, of which only three were free holes, it agreed with measurement on whether a carrier traps itself."}, "notes": ["A starting distortion around a single atom was calculated for Ge, Sn and Ag, and for no other element.", "The values leave out spin–orbit coupling."], "caution": "The crystal's structure or ground state is in some doubt; see the notes after the results.", "structure": {"cell": {"a": 10.541}, "sites": [["Ag", "12e", 0.1941, 0, 0], ["Sn", "8c", 0.2064, 0.2064, 0.2064], ["Ge", "12d", 0.25, 0.5, 0], ["P", "24g", 0.1253, 0.1253, 0.6341]], "relaxed_in": "r²SCAN", "starting_structure": "a measured one from the Crystallography Open Database"}, "values": {"trapping_energy_eV": 0.0}, "ground_state": {"method": "r²SCAN", "program": "our DFT code", "energy_above_hull_meV_per_atom": 0, "magnetic_order": "none"}, "notes_on_the_results": {"notes": ["The supercell has 56 atoms, and its images lie 10.5 Å apart. In that cell, at one mean-value k-point, away from Γ, VASP relaxed five starting distortions with PBEsol, in which none bound the electron, and then the likeliest of them with r²SCAN. In r²SCAN, at that k-point, the undistorted cell's lowest empty orbital is 32% on P, 27% on Ge, 24% on Sn and 17% on Ag, counting only what lies within spheres about the atoms, which would miss much of it if it is s-like.", "No self-trapped electron was found. From the likeliest starting structure it spread too far to count as localised in both functionals, even when the forces that it exerts on the atoms were artificially increased. So the trapping energy is given as 0. A large polaron, wider than the cell, isn't ruled out.", "The remaining notes are on the crystal's structure and ground state.", "The ground state's band edges weren't searched for again with spin–orbit coupling, so its gap with that may be too wide.", "In r²SCAN, a gap as narrow as this crystal's is often half the real one, or less."]}, "run_times": {"this_property": ["Our DFT code, r²SCAN single point (28 atoms, 3×3×3 k-mesh): 25 s on 4 vCPUs (AMD EPYC).", "Our DFT code, r²SCAN DFPT permittivity and Born charges with their ground state (28 atoms, 3×3×3 k-mesh): 13 min on 16 vCPUs (AMD EPYC).", "Our DFT code, r²SCAN DFPT Γ-point phonons with their ground state (28 atoms, 3×3×3 k-mesh): 43 min on 16 vCPUs (AMD EPYC)."]}}